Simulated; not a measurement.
{"formula": "C11H13N5O4S", "space_group": "P-1", "property": "electric field gradients and quadrupole couplings", "method": {"name": "r²SCAN+rVV10", "program": "dft", "known_error": "In our tests on 74 crystals, 83 quadrupole couplings of various elements lay typically 10% from the measured ones, and within 25% four times in five, though small ones can be far off."}, "notes": ["The gradients are for atoms at rest. Vzz is the tensor's principal value of largest size. A coupling is the size of eQVzz/h, for the isotope's tabulated quadrupole moment Q (Stone, IAEA, INDC(NDS)-0833, 2021). A site's number counts its element's sites in the structure's order.", "Our tests had no ²H, and no ¹⁴N in a molecule. Where water or a CH₃, NH₃ or NH₄ group turns, a measured coupling is an average, and can be far smaller.", "The remaining notes are on the crystal's structure and ground state.", "In a crystal of molecules, the gap in r²SCAN+rVV10 was typically 35 to 45% narrower than by G₀W₀ in our tests."], "caution": "Some of these results are doubtful; see the notes after them.", "values": {"sites": {"C1": {"Vzz_1e21_V_per_m2": 2.36, "asymmetry": 0.91}, "C2": {"Vzz_1e21_V_per_m2": 2.14, "asymmetry": 0.49}, "C3": {"Vzz_1e21_V_per_m2": 3.47, "asymmetry": 0.28}, "C4": {"Vzz_1e21_V_per_m2": 3.05, "asymmetry": 0.23}, "C5": {"Vzz_1e21_V_per_m2": 2.7, "asymmetry": 0.31}, "C6": {"Vzz_1e21_V_per_m2": 1.75, "asymmetry": 0.36}, "C7": {"Vzz_1e21_V_per_m2": 5.22, "asymmetry": 0.07}, "C8": {"Vzz_1e21_V_per_m2": 1.83, "asymmetry": 0.34}, "C9": {"Vzz_1e21_V_per_m2": 2.35, "asymmetry": 0.88}, "C10": {"Vzz_1e21_V_per_m2": 5.36, "asymmetry": 0.05}, "C11": {"Vzz_1e21_V_per_m2": 3.27, "asymmetry": 0.81}, "H1": {"Vzz_1e21_V_per_m2": 2.88, "asymmetry": 0.05, "isotope": "2H", "quadrupole_coupling_size_MHz": 0.199, "highest_NQR_line_MHz": 0.152}, "H2": {"Vzz_1e21_V_per_m2": 2.81, "asymmetry": 0.05, "isotope": "2H", "quadrupole_coupling_size_MHz": 0.194, "highest_NQR_line_MHz": 0.148}, "H3": {"Vzz_1e21_V_per_m2": 2.79, "asymmetry": 0.1, "isotope": "2H", "quadrupole_coupling_size_MHz": 0.193, "highest_NQR_line_MHz": 0.149}, "H4": {"Vzz_1e21_V_per_m2": 2.72, "asymmetry": 0.1, "isotope": "2H", "quadrupole_coupling_size_MHz": 0.188, "highest_NQR_line_MHz": 0.145}, "H5": {"Vzz_1e21_V_per_m2": 2.74, "asymmetry": 0.1, "isotope": "2H", "quadrupole_coupling_size_MHz": 0.19, "highest_NQR_line_MHz": 0.147}, "H6": {"Vzz_1e21_V_per_m2": 2.88, "asymmetry": 0.08, "isotope": "2H", "quadrupole_coupling_size_MHz": 0.199, "highest_NQR_line_MHz": 0.153}, "H7": {"Vzz_1e21_V_per_m2": 2.76, "asymmetry": 0.1, "isotope": "2H", "quadrupole_coupling_size_MHz": 0.191, "highest_NQR_line_MHz": 0.148}, "H8": {"Vzz_1e21_V_per_m2": 2.88, "asymmetry": 0.08, "isotope": "2H", "quadrupole_coupling_size_MHz": 0.199, "highest_NQR_line_MHz": 0.153}, "H9": {"Vzz_1e21_V_per_m2": 2.81, "asymmetry": 0.09, "isotope": "2H", "quadrupole_coupling_size_MHz": 0.194, "highest_NQR_line_MHz": 0.15}, "H10": {"Vzz_1e21_V_per_m2": 3.09, "asymmetry": 0.19, "isotope": "2H", "quadrupole_coupling_size_MHz": 0.213, "highest_NQR_line_MHz": 0.17}, "H11": {"Vzz_1e21_V_per_m2": 2.8, "asymmetry": 0.1, "isotope": "2H", "quadrupole_coupling_size_MHz": 0.193, "highest_NQR_line_MHz": 0.15}, "H12": {"Vzz_1e21_V_per_m2": 3.55, "asymmetry": 0.17, "isotope": "2H", "quadrupole_coupling_size_MHz": 0.246, "highest_NQR_line_MHz": 0.194}, "H13": {"Vzz_1e21_V_per_m2": 3.36, "asymmetry": 0.17, "isotope": "2H", "quadrupole_coupling_size_MHz": 0.232, "highest_NQR_line_MHz": 0.184}, "O1": {"Vzz_1e21_V_per_m2": 16.3, "asymmetry": 0.43, "isotope": "17O", "quadrupole_coupling_size_MHz": 10.1, "highest_NQR_line_MHz": 2.92}, "O2": {"Vzz_1e21_V_per_m2": 11.8, "asymmetry": 0.15, "isotope": "17O", "quadrupole_coupling_size_MHz": 7.32, "highest_NQR_line_MHz": 2.19}, "O3": {"Vzz_1e21_V_per_m2": 12.3, "asymmetry": 0.16, "isotope": "17O", "quadrupole_coupling_size_MHz": 7.59, "highest_NQR_line_MHz": 2.27}, "O4": {"Vzz_1e21_V_per_m2": 16.1, "asymmetry": 0.46, "isotope": "17O", "quadrupole_coupling_size_MHz": 9.94, "highest_NQR_line_MHz": 2.87}, "N1": {"Vzz_1e21_V_per_m2": -7.19, "asymmetry": 0.48, "Vzz_axis": "at 56° to its shortest bond (to C)", "isotope": "14N", "quadrupole_coupling_size_MHz": 3.55, "highest_NQR_line_MHz": 3.09}, "N2": {"Vzz_1e21_V_per_m2": -7.07, "asymmetry": 0.49, "Vzz_axis": "at 56° to its shortest bond (to C)", "isotope": "14N", "quadrupole_coupling_size_MHz": 3.5, "highest_NQR_line_MHz": 3.05}, "N3": {"Vzz_1e21_V_per_m2": -8.6, "asymmetry": 0.38, "Vzz_axis": "at 71° to the line to its nearest atom, an H", "isotope": "14N", "quadrupole_coupling_size_MHz": 4.25, "highest_NQR_line_MHz": 3.59}, "N4": {"Vzz_1e21_V_per_m2": -6.59, "asymmetry": 0.56, "Vzz_axis": "at 57° to its shortest bond (to C)", "isotope": "14N", "quadrupole_coupling_size_MHz": 3.26, "highest_NQR_line_MHz": 2.9}, "N5": {"Vzz_1e21_V_per_m2": -7.81, "asymmetry": 0.27, "Vzz_axis": "at 81° to the line to its nearest atom, an H", "isotope": "14N", "quadrupole_coupling_size_MHz": 3.86, "highest_NQR_line_MHz": 3.16}, "S": {"Vzz_1e21_V_per_m2": 6.79, "asymmetry": 0.52, "isotope": "33S", "quadrupole_coupling_size_MHz": 11.4, "highest_NQR_line_MHz": 5.95}}}, "structure": {"cell": {"a": 8.064, "b": 8.334, "c": 10.539, "alpha": 96.35, "beta": 105.13, "gamma": 108.11}, "sites": [["C", "2i", 0.0154, 0.2741, 0.4879], ["C", "2i", 0.0267, 0.1745, 0.8921], ["C", "2i", 0.0574, 0.9895, 0.1917], ["C", "2i", 0.0715, 0.7543, 0.0416], ["C", "2i", 0.2074, 0.4231, 0.6894], ["C", "2i", 0.2398, 0.08, 0.2121], ["C", "2i", 0.2406, 0.973, 0.5305], ["C", "2i", 0.2546, 0.8444, 0.0628], ["C", "2i", 0.253, 0.5085, 0.5037], ["C", "2i", 0.3023, 0.5967, 0.3071], ["C", "2i", 0.3433, 0.0086, 0.1501], ["H", "2i", 0.0036, 0.6297, 0.973], ["H", "2i", 0.0213, 0.9559, 0.7595], ["H", "2i", 0.1546, 0.0246, 0.4619], ["H", "2i", 0.1712, 0.6147, 0.2708], ["H", "2i", 0.3065, 0.9081, 0.4751], ["H", "2i", 0.3067, 0.2071, 0.2773], ["H", "2i", 0.2927, 0.4694, 0.2615], ["H", "2i", 0.3328, 0.7903, 0.0131], ["H", "2i", 0.3414, 0.0736, 0.6141], ["H", "2i", 0.3849, 0.5477, 0.8725], ["H", "2i", 0.4096, 0.6955, 0.2854], ["H", "2i", 0.3969, 0.9661, 0.8491], ["H", "2i", 0.4154, 0.7924, 0.7553], ["O", "2i", 0.1324, 0.8538, 0.5923], ["O", "2i", 0.3296, 0.1777, 0.8509], ["O", "2i", 0.3481, 0.3838, 0.0483], ["O", "2i", 0.3576, 0.6212, 0.4519], ["N", "2i", 0.0586, 0.2861, 0.6199], ["N", "2i", 0.1067, 0.3793, 0.4224], ["N", "2i", 0.2596, 0.4514, 0.8277], ["N", "2i", 0.3101, 0.5399, 0.6381], ["N", "2i", 0.4769, 0.9012, 0.8285], ["S", "2i", 0.2527, 0.2884, 0.9117]], "relaxed_in": "r²SCAN+rVV10", "starting_structure": "a measured one from the Crystallography Open Database"}, "ground_state": {"method": "r²SCAN+rVV10", "program": "dft", "energy_above_hull_meV_per_atom": 229, "magnetic_order": "none"}, "notes_on_the_results": {"notes": ["By Löwdin's projections, N1's p orbital along the axis of Vzz holds 1.58 electrons, and the two across it 1.22 each on average; N3's p orbital along the axis of Vzz holds 1.68 electrons, and the two across it 1.25 each on average; N5's p orbital along the axis of Vzz holds 1.68 electrons, and the two across it 1.28 each on average. These counts move charge from anions to cations, so they compare only between sites with like neighbours, and to about 0.03 electron. In our tests such counts followed large changes of a gradient, but not always those of about 10%.", "Where the asymmetry is near 1, Vzz's sign and axis say little."]}, "run_times": {"this_property": ["r²SCAN+rVV10 single point with electric field gradients (68 atoms, 75 k-points): 40 s on 16 vCPUs (Intel Xeon).", "r²SCAN+rVV10 single point (68 atoms, 75 k-points): 42 s on 16 vCPUs (AMD EPYC).", "Together these used 22 vCPU-minutes."]}}